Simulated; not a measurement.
{"formula": "KAgCO3", "space_group": "Ibca", "property": "orbital make-up of the electronic states", "method": {"name": "r²SCAN, with Löwdin's projections of the states", "program": "our DFT code", "known_error": "In our tests on 61 crystals, our DFT code and VASP agreed within 0.05 eV on a centre and 1 point on a share nine times in ten, but another choice of orbitals often changes a share by 10 to 60% of itself, and typically moves a centre by 0.1 eV, or by 0.3 for an early metal's d and 0.7 for a metal's p."}, "notes": ["Our DFT code projects the states on free atoms' orbitals, made orthogonal by Löwdin's method, and our own script averages over energy, so counts and shares are approximate.", "A shell's centre is the mean energy of the middle 80% of its filled states, over all its element's atoms, and its marks are the means around their 10% and 90% points. Its count includes its share of the bonds, so a formally empty shell has one too.", "What a shell has below the lowest energy that is counted, as in the 2s bands of N, O and F, is left out, so its count can be short.", "Energies are from the valence-band top, and states are counted down to −12 eV, or −17 for K 3p. A shell may have gaps between its marks, so its centre is a mean and needn't be a level. Weight in a distant band can pull a mark far out, and the centre too.", "The shares of the highest filled and the lowest empty state are means over any states that are degenerate with them. Those within 0.3 eV can differ, since a flatter band nearby can outweigh that state.", "The remaining notes are on the crystal's structure and ground state.", "r²SCAN puts Cu's and Ag's filled d levels too high, so such a compound's gap is typically 0.8 to 1.5 eV too narrow, and can close."], "caution": "Some of these results are doubtful; see the notes after them.", "structure": {"cell": {"a": 5.686, "b": 5.882, "c": 20.579}, "sites": [["K", "8e", 0, 0.25, 0.1807], ["Ag", "8d", 0.25, 0.1351, 0], ["C", "8e", 0, 0.25, 0.3727], ["O", "8e", 0, 0.25, 0.3108], ["O", "16f", 0.1431, 0.115, 0.9028]], "relaxed_in": "r²SCAN", "starting_structure": "a measured one from the Crystallography Open Database"}, "values": {"filled_shells": {"K 3p": {"electrons_per_atom": 6.0, "centre_eV": -12.17, "lower_mark_eV": -12.3, "upper_mark_eV": -12.1}, "Ag 4d": {"electrons_per_atom": 9.8, "centre_eV": -3.07, "lower_mark_eV": -4.4, "upper_mark_eV": -1.6}, "C 2p": {"electrons_per_atom": 1.4, "centre_eV": -6.52, "lower_mark_eV": -7.6, "upper_mark_eV": -5.4}, "O 2p": {"electrons_per_atom": 4.8, "centre_eV": -3.75, "lower_mark_eV": -7.9, "upper_mark_eV": -1.2}}, "shares_within_0.3_eV_of_the_valence_band_top_percent": {"O 2p": 55, "Ag 4d": 36, "the rest": 8}, "shares_within_0.3_eV_of_the_conduction_band_bottom_percent": {"O 2p": 24, "Ag 4d": 18, "C 2p": 1, "the rest": 57}, "shares_of_the_highest_filled_state_percent": {"O 2p": 54, "Ag 4d": 39, "the rest": 7}, "shares_of_the_lowest_empty_state_percent": {"O 2p": 21, "Ag 4d": 20, "the rest": 59}}, "ground_state": {"method": "r²SCAN", "program": "our DFT code", "energy_above_hull_meV_per_atom": 0, "magnetic_order": "none"}, "notes_on_the_results": {"notes": ["The highest energy at which K 3p holds most of the states is −12.09 eV, and the next band begins 2.95 eV above that.", "The rest of the states lies in shells that aren't named, such as most elements' outer s, or in no orbital, as between the atoms. At the conduction-band bottom it is so large that the named shells are a poor description. Most metals' empty p shells aren't projected on, so their neighbours' counts and shares take in part of that weight."]}, "run_times": {"this_property": ["Our DFT code, r²SCAN single point with density of states (24 atoms, 5×5×5 k-mesh, 10×10×10 k-mesh for the density of states): 46 s on 16 vCPUs (AMD EPYC)."]}}